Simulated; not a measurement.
{"formula": "Ca2Cu2HfS5", "space_group": "C2/m", "property": "phonon spectrum", "method": {"name": "harmonic phonons by finite displacements in r²SCAN", "program": "The DFT code for the forces and phonopy 4.13 for the interpolation, with our own scripts for the force constants and sums", "known_error": "In our tests of r²SCAN on insulators without moments, the highest optical frequency at Γ, without any longitudinal shift, was typically 1.3% from the measured one (91 crystals) and the entropy at 298 K 1.2% (62), with nine in ten within about 6 and 4%, but one soft polar mode was 30% too low."}, "notes": ["The force constants are from frozen waves at 6 distinct wavevectors, on a superlattice that is at least 7 Å across.", "The LO–TO splitting is from Born charges and ε∞ found by perturbation theory with r²SCAN.", "The optical frequencies at Γ are without the shift of the longitudinal modes.", "On a superlattice under 10 Å across the displacements may be off by 5% or more, since it has few of the long waves on which they rest.", "The sums over the modes are given whether or not the crystal survives to each temperature, and leave out anharmonicity and thermal expansion.", "An instability between the calculated wavevectors could be missed, as could a weak one to a uniform strain.", "The Debye temperature is that of a Debye spectrum with the same mean frequency, and can lie far from the usual one, which rests on the sound waves.", "The dispersion's lines are in the reciprocal axes of the conventional cell, and run from Γ up to the wave that doubles the primitive cell. A point with * is interpolated, which is least sure for the lowest branches, and can make a real mode imaginary. At ζ = 0 the longitudinal modes have their shift for that direction. On a superlattice under 10 Å across, a low mode with * can be off by half or more, as one was in our test of HfVGe.", "Wavevectors q are in the reciprocal axes of the conventional cell.", "The values leave out spin–orbit coupling.", "The remaining notes are on the crystal's structure and ground state.", "r²SCAN puts Cu's and Ag's filled d levels too high, so such a compound's gap is typically 0.6 to 1.1 eV too narrow, and can close."], "structure": {"cell": {"a": 12.538, "b": 3.761, "c": 9.156, "beta": 116.61}, "sites": [["Ca", "4i", 0.1669, 0, 0.7069], ["Cu", "4i", 0.4364, 0, 0.7011], ["Hf", "2a", 0, 0, 0], ["S", "2d", 0, 0.5, 0.5], ["S", "4i", 0.1654, 0, 0.2931], ["S", "4i", 0.3837, 0, 0.0624]], "relaxed_in": "r²SCAN", "starting_structure": "a calculated one, made by putting other elements into a structure from the Materials Project or the Crystallography Open Database and relaxing it with the learned potential PET-OMat"}, "values": {"has_imaginary_modes": false, "highest_frequency_cm-1": 345, "optical_frequencies_at_gamma_cm-1": [50, 69, 75, 76, 97, 97, 103, 127, 137, 142, 147, 153, 190, 201, 213, 225, 230, 231, 239, 265, 271, 282, 296, 299, 299, 333, 334], "highest_longitudinal_frequency_at_gamma_cm-1": 343, "frequencies_at_zone_boundary_cm-1": {"q = (0, 0, 1/2)": [35, 39, 42, 56, 62, 68, 90, 96, 97, 98, 116, 136, 139, 147, 160, 192, 211, 215, 231, 241, 248, 254, 272, 276, 276, 298, 300, 308, 330, 343], "q = (1, 0, 0)": [39, 43, 49, 53, 77, 78, 87, 92, 103, 105, 111, 138, 146, 149, 153, 192, 206, 219, 222, 224, 234, 251, 259, 288, 298, 298, 302, 309, 334, 337], "q = (1, 0, 1/2)": [44, 53, 60, 62, 66, 74, 77, 90, 98, 104, 112, 149, 152, 155, 164, 170, 205, 213, 223, 230, 246, 247, 258, 292, 297, 300, 300, 304, 324, 339], "q = (1/2, 1/2, 1/2)": [62, 69, 82, 86, 87, 88, 97, 99, 115, 130, 137, 140, 150, 169, 201, 209, 228, 234, 236, 239, 245, 252, 262, 274, 276, 290, 320, 323, 341, 343], "q = (1/2, 1/2, 0)": [62, 79, 82, 83, 88, 90, 92, 108, 108, 126, 138, 143, 151, 171, 194, 216, 224, 230, 238, 239, 253, 254, 264, 275, 276, 286, 321, 321, 340, 345]}, "dispersion_cm-1": {"(ζ, 0, 0)": {"ζ = 0": [0, 0, 0, 50, 70, 75, 76, 97, 98, 103, 127, 137, 142, 153, 160, 190, 204, 213, 225, 231, 234, 264, 271, 282, 291, 299, 299, 322, 333, 339], "ζ = 1/2*": [32, 38, 58, 58, 64, 72, 75, 95, 101, 102, 120, 129, 143, 156, 162, 185, 209, 214, 227, 228, 236, 251, 268, 284, 294, 298, 301, 317, 333, 338], "ζ = 1": [39, 43, 49, 53, 77, 78, 87, 92, 103, 105, 111, 138, 146, 149, 153, 192, 206, 219, 222, 224, 234, 251, 259, 288, 298, 298, 302, 309, 334, 337]}, "(0, ζ, 0)": {"ζ = 0": [0, 0, 0, 56, 69, 75, 76, 97, 97, 103, 127, 137, 147, 153, 182, 190, 201, 225, 230, 231, 239, 263, 265, 271, 282, 296, 299, 325, 333, 334], "ζ = 1/2*": [61, 79, 80, 82, 85, 92, 96, 108, 109, 123, 141, 142, 148, 167, 201, 210, 227, 234, 238, 242, 247, 253, 267, 269, 280, 288, 321, 321, 339, 345], "ζ = 1": [39, 43, 49, 53, 77, 78, 87, 92, 103, 105, 111, 138, 146, 149, 153, 192, 206, 219, 222, 224, 234, 251, 259, 288, 298, 298, 302, 309, 334, 337]}, "(0, 0, ζ)": {"ζ = 0": [0, 0, 0, 50, 75, 76, 81, 97, 99, 105, 127, 137, 142, 147, 153, 190, 213, 225, 229, 231, 237, 265, 271, 277, 282, 299, 299, 299, 333, 341], "ζ = 1/4*": [22, 23, 44, 51, 60, 71, 88, 96, 98, 103, 123, 136, 138, 148, 157, 191, 212, 218, 231, 236, 242, 260, 272, 276, 279, 298, 300, 304, 331, 342], "ζ = 1/2": [35, 39, 42, 56, 62, 68, 90, 96, 97, 98, 116, 136, 139, 147, 160, 192, 211, 215, 231, 241, 248, 254, 272, 276, 276, 298, 300, 308, 330, 343]}}, "density_of_states": {"bin_width_cm-1": 20, "percent_of_modes": [0, 1, 3, 9, 14, 6, 5, 7, 4, 3, 6, 11, 7, 6, 6, 4, 8, 1]}, "mean_frequency_cm-1": 187, "mean_frequency_by_element_cm-1": {"Ca": 151, "Cu": 122, "Hf": 102, "S": 245}, "debye_temperature_of_the_mean_frequency_K": 359, "widest_gap_cm-1": 0, "zero_point_energy_meV_per_atom": 34.8, "vibrational_free_energy_meV_per_atom": {"50 K": 34, "100 K": 31, "200 K": 13, "298 K": -16, "600 K": -145, "1000 K": -375}, "vibrational_entropy_J_per_K_mol_atoms": {"50 K": 3.5, "100 K": 10.7, "200 K": 23.2, "298 K": 32.0, "600 K": 48.7, "1000 K": 61.3}, "isochoric_heat_capacity_J_per_K_mol_atoms": {"50 K": 6.8, "100 K": 14.4, "200 K": 21.0, "298 K": 23.0, "600 K": 24.4, "1000 K": 24.8}, "isochoric_specific_heat_at_298_K_J_per_g_K": 0.421, "mean_on_site_force_constant_N_per_m": {"Ca": 63, "Cu": 71, "Hf": 148, "S": 123}, "rms_displacement_along_one_axis_at_298_K_Å": {"Ca": 0.121, "Cu": 0.115, "Hf": 0.088, "S": 0.092}, "rms_displacement_along_one_axis_at_0_K_Å": {"Ca": 0.058, "Cu": 0.051, "Hf": 0.034, "S": 0.051}, "rms_displacement_by_axis_at_298_K_Å": {"Ca": {"a": 0.111, "b": 0.092, "c": 0.153}, "Cu": {"a": 0.111, "b": 0.117, "c": 0.109}, "Hf": {"a": 0.092, "b": 0.084, "c": 0.092}, "S": {"a": 0.092, "b": 0.089, "c": 0.096}}}, "ground_state": {"method": "r²SCAN", "program": "dft", "energy_above_hull_meV_per_atom": 18, "magnetic_order": "none"}, "notes_on_the_results": {"notes": ["The zone's boundary is listed only where a wave doubles the cell. The softest mode there has 75% of its kinetic energy on Hf and 18% on S, and moves the atoms mostly along b. Hf moves furthest.", "The spectrum has no gap wider than 6 cm⁻¹."]}, "run_times": {"this_property": ["r²SCAN single point (10 atoms, 288 k-points): 40 s on 4 vCPUs (AMD EPYC).", "r²SCAN single point, 89 runs: from 17 s (10 atoms, 288 k-points) to 44 s (20 atoms, 144 k-points) on 16 vCPUs, summing to 48 min.", "r²SCAN DFPT permittivity and Born charges with their ground state (10 atoms, 216 k-points, further k-points of its own for the field's response): 61 s on 16 vCPUs (AMD EPYC).", "phonopy, phonon spectrum and thermal properties from given force constants (10 atoms): 5 s on 4 vCPUs (AMD EPYC).", "phonopy, phonon density of states from given force constants (10 atoms): 2 s on 4 vCPUs (AMD EPYC).", "phonopy, phonon dispersion from given force constants (10 atoms): 2 s on 4 vCPUs (AMD EPYC).", "Together these used 13 vCPU-hours."]}}